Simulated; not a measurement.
{"material": "amorphous SiO₂/largely crystalline HfO₂ with an oxide layer of Y, at 10.9×10¹⁴ cations/cm²", "family": "thinner and thicker dipole layers between amorphous silica and largely crystalline hafnia", "design": {"dopant": "Y", "codopant": null, "share": 50, "cations": 12}, "added_cations_1e14_per_cm2": {"Y": 10.88}, "method": "Learned potentials made this structure. NEP89 quenched the two films, and PET-MAD relaxed them, and then, with every mass set to 25 u, melted the middle of the stack at 5000 K, held it at 3200 K for 4.5 ps, cooled it to 1400 K in 9 ps and then to 100 K, and relaxed it. r²SCAN at 500 eV (PAW, Γ point, dipole correction) then relaxed it for up to 12 steps, towards 0.12 eV/Å. Atoms tagged 0 stayed where the potentials put them, and those tagged 2 moved as one body. The undoped stacks' and crystalline oxides' values were calculated beforehand in the DFT code, with the same PAW files. A threshold shift is the vacuum step of a blank, which is the same stack with a layer of HfO₂, less this stack's. The blank's layer has as many cations as this one. What HSE06 adds to the blank is taken from a blank with eight. No cell was tested for whether bonds still join the silica to the hafnia.", "check_against_measurements": "At this dose the method failed its check. With La, Al and Y, mean shifts from the blank were 0.37 V off, where predicting no shift gives 0.29, though the three came out in the measured order. From the stack with no layer, which wasn't the check's zero, they were 0.20 V off. The measured values were interpolated or scaled from other doses, and the other elements and quantities are unchecked at this one. Measured with Y alone, in other stacks: −0.14 V for 0.1 nm of its oxide, and −0.22 V for 0.7 nm (Zheng et al., IEEE Transactions on Electron Devices, 2022).", "limits": "There is no silicon channel, gate metal or fixed charge, and the layer was put at the interface by hand. The potentials have no explicit long-range electrostatics. PET-MAD's energies favour large dipoles more than r²SCAN's do, so it probably exaggerates differences between layers. The slab's free faces can set its gap. The melt's height is fixed by an assumed volume for each oxide, which the added thickness mostly repeats.", "note": "This is one small glass. Its step scatters from glass to glass by 0.6 to 1.2 V, depending on the layer, so only the mean of many is a prediction. A state's shares are as the DFT code divides it among the atoms, and another division would give other shares.", "zero_of_the_shifts": "The blank only adds HfO₂ to HfO₂, which should shift nothing, yet its vacuum step lies 0.41 ± 0.05 V from that of the stack with no layer, for an unknown cause. So the zero of these shifts is unsure by about that much, and those from the blank were mostly more negative than the measured ones.", "threshold_shift_of_all_cells_V": {"mean": -0.667, "standard_error": 0.079, "cells": 128, "mean_from_the_stack_with_no_layer": -0.257}, "r2SCAN": {"vacuum_step_hafnia_less_silica_eV": -2.541, "slab_gap_eV": 3.083, "highest_filled_state_shares": {"Si": 0.03, "O": 0.95, "Hf": 0.0, "Y": 0.02}, "lowest_empty_state_shares": {"Si": 0.0, "O": 0.4, "Hf": 0.6, "Y": 0.0}, "threshold_shift_V": 0.917, "largest_force_left_eV_per_angstrom": 0.186, "dopants": {"Y": {"effective_coordination_number": 5.36, "oxygen_bond_angstrom": 2.275, "share_of_its_oxygens_on_Si": 0.63, "share_of_its_oxygens_on_Hf": 0.39}}, "Si_O_Si_bridges": 34, "oxygens_on_one_Si": 27, "O_O_bonds": 0}, "structure_from_the_learned_potentials": {"cell_angstrom": [10.5, 10.5, 31.0], "elements": "Si Si O O O O Si Si O Si Si Si O O Si O O O O O Si Si Si O Si Si O O Si Si O Si O O O O O Si Si O O O O O O O O O O O Si O Si O O O Si O O O Si O O O O O O O O Si Si O O O O O Hf Hf Hf O O O Hf O O O O O Hf O Hf O Hf O O O O Hf O O Hf O Hf Hf Hf O O Hf Hf O Hf O O O O O Hf O O O O O Hf Hf Hf O Hf O Hf O O O O O O Hf O O O O O Hf O Hf O O Y O Y O O Y O O O O Y Y Y O O Y O O O O O O Y Y Y Y O Y", "tags": "111011101000100000101010100111110001000011100110010010100101111001100101112111111212122221212121122212221112112222121112212121122211112222221121111111111111111111111111111111", "positions_angstrom": [[1.223, 1.165, 13.676], [8.012, 1.136, 9.372], [2.114, 5.709, 9.745], [2.651, 1.291, 7.43], [4.853, 0.926, 11.028], [6.354, 0.929, 16.102], [3.921, 0.828, 14.015], [8.625, 1.405, 6.321], [7.208, 4.762, 11.687], [2.862, 2.906, 7.361], [1.826, 6.92, 8.713], [10.411, 3.842, 6.271], [5.189, 1.949, 13.922], [6.499, 3.457, 7.594], [7.624, 4.631, 7.638], [4.256, 3.054, 6.439], [7.015, 5.874, 6.814], [8.949, 10.359, 5.898], [4.305, 9.79, 13.914], [7.37, 8.236, 5.772], [5.922, 2.414, 15.375], [3.783, 0.12, 7.468], [3.277, 4.659, 10.084], [3.461, 9.398, 6.436], [9.286, 1.945, 11.617], [7.291, 8.768, 8.979], [8.755, 1.414, 7.964], [9.432, 7.645, 13.498], [8.341, 8.053, 14.64], [8.514, 4.739, 10.679], [9.174, 7.538, 15.991], [2.557, 6.662, 16.951], [2.096, 7.242, 5.567], [6.136, 8.044, 8.088], [7.091, 1.838, 5.834], [1.366, 5.51, 17.076], [9.135, 4.276, 7.184], [0.604, 6.722, 6.055], [6.324, 7.329, 6.625], [3.176, 3.6, 8.819], [1.102, 10.211, 14.342], [2.328, 4.825, 14.348], [7.13, 2.302, 9.984], [7.843, 4.937, 9.202], [9.776, 2.42, 5.689], [7.48, 7.958, 10.344], [1.263, 8.08, 9.674], [1.421, 3.504, 6.854], [3.222, 7.095, 7.89], [2.901, 4.334, 11.698], [3.409, 7.758, 6.412], [8.639, 8.682, 8.019], [7.794, 0.081, 16.117], [4.869, 7.239, 5.903], [4.828, 8.64, 10.944], [10.0, 7.893, 5.79], [8.78, 8.806, 6.371], [2.718, 1.341, 13.02], [7.026, 10.352, 9.226], [9.524, 5.932, 10.951], [2.753, 5.492, 12.9], [2.682, 7.315, 18.436], [4.807, 5.121, 10.205], [5.224, 0.85, 7.243], [3.758, 9.966, 8.929], [1.462, 6.521, 12.729], [3.346, 1.18, 15.523], [0.204, 5.249, 5.434], [0.657, 6.54, 7.672], [4.584, 10.052, 10.328], [5.748, 2.313, 6.722], [9.173, 0.783, 10.489], [3.914, 5.256, 20.232], [3.988, 2.688, 20.81], [7.872, 2.518, 25.561], [7.223, 3.24, 15.076], [7.548, 6.125, 20.033], [5.148, 4.177, 21.427], [5.074, 7.858, 21.141], [5.91, 7.038, 19.418], [0.844, 1.044, 19.738], [2.623, 6.022, 25.554], [10.009, 7.644, 21.438], [10.314, 2.52, 25.503], [8.821, 2.973, 18.528], [7.874, 6.016, 25.556], [2.616, 9.521, 25.558], [10.268, 7.773, 23.547], [9.019, 7.769, 25.133], [4.166, 6.346, 13.016], [6.432, 9.517, 24.033], [1.006, 2.551, 21.902], [9.02, 0.766, 25.135], [1.009, 6.025, 21.885], [7.545, 4.264, 23.744], [3.202, 3.528, 18.214], [0.448, 9.526, 21.731], [3.766, 0.768, 25.134], [5.018, 0.767, 23.549], [7.547, 0.765, 23.747], [2.596, 2.086, 19.448], [5.019, 7.766, 23.546], [3.766, 7.77, 25.13], [3.769, 4.269, 25.135], [10.249, 0.966, 21.42], [5.998, 1.182, 19.551], [0.765, 4.57, 19.695], [1.183, 6.022, 24.027], [9.995, 1.16, 18.122], [6.17, 6.046, 21.833], [6.432, 6.016, 24.032], [7.546, 7.769, 23.745], [5.018, 4.268, 23.55], [10.27, 0.768, 23.548], [2.991, 0.488, 21.053], [10.315, 6.021, 25.5], [2.135, 6.174, 20.077], [8.824, 5.88, 18.46], [3.081, 7.686, 21.095], [2.296, 7.773, 23.739], [2.298, 0.772, 23.742], [6.028, 9.508, 21.951], [6.432, 2.514, 24.034], [7.559, 2.322, 20.029], [1.18, 9.522, 24.028], [8.987, 2.704, 21.444], [4.935, 0.669, 21.274], [10.31, 9.522, 25.503], [1.183, 2.521, 24.03], [2.621, 2.521, 25.559], [8.969, 5.75, 21.466], [8.436, 7.996, 20.258], [4.619, 9.422, 19.892], [6.31, 2.45, 21.858], [5.057, 9.517, 25.501], [9.02, 4.266, 25.131], [5.063, 2.517, 25.507], [5.065, 6.021, 25.506], [7.868, 9.518, 25.566], [2.297, 4.271, 23.744], [6.524, 4.203, 19.784], [10.333, 4.234, 21.472], [10.269, 4.267, 23.545], [10.147, 4.434, 17.726], [8.111, 9.7, 14.816], [9.468, 3.401, 10.926], [4.718, 7.816, 14.72], [0.039, 1.566, 12.602], [5.283, 10.139, 17.937], [6.834, 7.491, 14.443], [0.78, 2.616, 17.603], [9.316, 8.188, 18.072], [3.09, 0.53, 18.295], [0.556, 7.632, 19.758], [0.93, 2.3, 14.816], [7.656, 9.694, 17.478], [0.025, 7.61, 11.379], [2.559, 3.295, 15.982], [4.918, 4.741, 18.053], [8.993, 1.178, 16.271], [8.865, 0.675, 19.875], [2.186, 9.887, 16.21], [3.979, 6.01, 16.536], [9.826, 4.52, 15.761], [1.963, 7.632, 15.781], [0.332, 9.823, 17.714], [4.947, 3.265, 16.335], [8.054, 2.068, 12.679], [5.864, 6.681, 11.239], [2.237, 9.399, 19.815], [6.076, 2.745, 11.71], [0.39, 6.345, 14.75], [4.214, 8.944, 16.579], [9.209, 2.725, 14.58]]}, "structure_after_r2SCAN": {"cell_angstrom": [10.5, 10.5, 31.0], "elements": "Si Si O O O O Si Si O Si Si Si O O Si O O O O O Si Si Si O Si Si O O Si Si O Si O O O O O Si Si O O O O O O O O O O O Si O Si O O O Si O O O Si O O O O O O O O Si Si O O O O O Hf Hf Hf O O O Hf O O O O O Hf O Hf O Hf O O O O Hf O O Hf O Hf Hf Hf O O Hf Hf O Hf O O O O O Hf O O O O O Hf Hf Hf O Hf O Hf O O O O O O Hf O O O O O Hf O Hf O O Y O Y O O Y O O O O Y Y Y O O Y O O O O O O Y Y Y Y O Y", "tags": "111011101000100000101010100111110001000011100110010010100101111001100101112111111212122221212121122212221112112222121112212121122211112222221121111111111111111111111111111111", "positions_angstrom": [[1.098, 1.304, 13.429], [7.983, 1.132, 9.324], [2.247, 5.77, 9.735], [2.651, 1.291, 7.43], [4.795, 1.033, 10.927], [6.148, 1.221, 15.717], [3.807, 1.101, 13.641], [8.625, 1.405, 6.321], [7.325, 4.906, 11.694], [2.862, 2.906, 7.361], [1.826, 6.92, 8.713], [10.411, 3.842, 6.271], [5.037, 2.263, 13.566], [6.499, 3.457, 7.594], [7.624, 4.631, 7.638], [4.256, 3.054, 6.439], [7.015, 5.874, 6.814], [8.949, 10.359, 5.898], [4.231, 10.087, 13.456], [7.37, 8.236, 5.772], [5.775, 2.717, 15.009], [3.783, 0.12, 7.468], [3.266, 4.606, 10.123], [3.461, 9.398, 6.436], [9.126, 2.0, 11.48], [7.291, 8.768, 8.979], [8.755, 1.414, 7.964], [9.22, 7.964, 13.072], [8.02, 8.259, 14.119], [8.579, 4.818, 10.632], [8.753, 7.741, 15.516], [2.34, 7.032, 16.604], [2.096, 7.242, 5.567], [6.136, 8.044, 8.088], [7.091, 1.838, 5.834], [1.154, 5.944, 17.033], [9.135, 4.276, 7.184], [0.604, 6.722, 6.055], [6.324, 7.329, 6.625], [3.176, 3.6, 8.819], [1.037, 10.314, 13.991], [2.023, 5.112, 14.155], [7.137, 2.332, 9.888], [7.843, 4.937, 9.202], [9.776, 2.42, 5.689], [7.632, 7.972, 10.336], [1.24, 8.131, 9.583], [1.421, 3.504, 6.854], [3.222, 7.095, 7.89], [2.681, 4.389, 11.678], [3.409, 7.758, 6.412], [8.639, 8.682, 8.019], [7.534, 0.302, 15.668], [4.869, 7.239, 5.903], [4.996, 8.722, 10.909], [10.0, 7.893, 5.79], [8.78, 8.806, 6.371], [2.546, 1.591, 12.716], [7.026, 10.352, 9.226], [9.658, 5.947, 10.834], [2.502, 5.701, 12.683], [2.503, 7.836, 18.016], [4.846, 4.856, 10.454], [5.224, 0.85, 7.243], [3.758, 9.966, 8.929], [1.279, 6.779, 12.442], [3.252, 1.386, 15.166], [0.204, 5.249, 5.434], [0.657, 6.54, 7.672], [4.599, 10.112, 10.306], [5.748, 2.313, 6.722], [9.118, 0.752, 10.446], [3.642, 5.591, 19.746], [3.721, 3.001, 20.311], [7.56, 2.815, 25.074], [7.103, 3.525, 14.791], [7.274, 6.446, 19.577], [4.862, 4.48, 20.931], [4.756, 8.149, 20.648], [5.651, 7.364, 18.94], [0.561, 1.279, 19.302], [2.311, 6.32, 25.068], [9.746, 7.931, 20.947], [10.002, 2.818, 25.017], [8.548, 3.233, 18.014], [7.562, 6.314, 25.069], [2.304, 9.819, 25.072], [9.956, 8.071, 23.06], [8.707, 8.067, 24.647], [3.948, 6.505, 12.788], [6.12, 9.815, 23.547], [0.696, 2.837, 21.435], [8.708, 1.064, 24.649], [0.734, 6.322, 21.386], [7.233, 4.562, 23.258], [2.981, 3.808, 17.773], [0.169, 9.813, 21.267], [3.454, 1.066, 24.647], [4.706, 1.065, 23.062], [7.235, 1.063, 23.261], [2.278, 2.397, 18.991], [4.707, 8.064, 23.06], [3.454, 8.068, 24.644], [3.457, 4.567, 24.649], [9.942, 1.255, 20.941], [5.729, 1.488, 19.063], [0.536, 4.769, 19.294], [0.871, 6.32, 23.541], [9.738, 1.411, 17.674], [5.885, 6.351, 21.361], [6.12, 6.314, 23.546], [7.234, 8.066, 23.259], [4.706, 4.566, 23.064], [9.958, 1.066, 23.061], [2.716, 0.824, 20.607], [10.003, 6.319, 25.014], [1.841, 6.482, 19.508], [8.576, 6.131, 18.036], [2.773, 7.967, 20.622], [1.984, 8.071, 23.253], [1.986, 1.07, 23.256], [5.746, 9.797, 21.474], [6.12, 2.812, 23.547], [7.285, 2.625, 19.525], [0.868, 9.82, 23.542], [8.693, 3.013, 20.944], [4.658, 0.972, 20.789], [9.998, 9.82, 25.017], [0.871, 2.819, 23.544], [2.309, 2.819, 25.073], [8.681, 6.058, 21.01], [8.184, 8.294, 19.766], [4.326, 9.743, 19.452], [6.027, 2.753, 21.378], [4.745, 9.815, 25.015], [8.708, 4.564, 24.645], [4.751, 2.815, 25.021], [4.753, 6.319, 25.02], [7.556, 9.816, 25.08], [1.985, 4.568, 23.258], [6.275, 4.514, 19.32], [10.036, 4.534, 21.014], [9.957, 4.565, 23.059], [9.943, 4.715, 17.359], [7.654, 9.864, 14.37], [9.443, 3.431, 10.809], [4.474, 8.132, 14.248], [-0.129, 1.701, 12.465], [5.044, 10.424, 17.502], [6.587, 7.596, 13.663], [0.567, 2.878, 17.281], [9.061, 8.428, 17.577], [2.812, 0.832, 17.86], [0.27, 7.893, 19.262], [0.775, 2.364, 14.635], [7.402, 9.932, 17.039], [-0.375, 7.9, 10.961], [2.382, 3.488, 15.613], [4.7, 5.026, 17.596], [8.792, 1.332, 15.793], [8.574, 0.962, 19.4], [1.998, 10.146, 15.89], [3.737, 6.34, 16.189], [9.775, 4.81, 15.399], [1.705, 7.916, 15.404], [0.087, 10.074, 17.308], [4.757, 3.572, 15.913], [7.895, 2.172, 12.516], [5.941, 6.728, 11.397], [1.934, 9.715, 19.378], [5.936, 2.977, 11.436], [0.166, 6.669, 14.322], [4.042, 9.214, 16.112], [9.09, 3.012, 14.244]]}, "run_times": ["melt and quench of 2 cells with the learned potential PET-MAD, 64 runs (174 atoms): 2,222 to 5,512 s each on 4 vCPUs (AMD EPYC, Intel Xeon).", "r²SCAN relaxation, 128 runs (174 atoms): 111 to 937 s each on 16 vCPUs (AMD EPYC, Intel Xeon).", "HSE06 single point, 4 runs (174 atoms): 446 to 554 s each on 16 vCPUs (AMD EPYC)."]}